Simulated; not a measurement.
{"formula": "La5Ga", "space_group": "C2/m", "property": "plasma frequency and Fermi velocity", "method": {"name": "r²SCAN", "program": "The DFT code and BoltzTraP2 26.3.1", "known_error": "In our tests on 28 metals, its plasma frequencies missed the measured ones by 13% in the median and were mostly too high, most of all in the magnets Fe and FeSn, at 1.7 and 2.6 times the measured."}, "notes": ["BoltzTraP2 interpolated the bands from 2181 irreducible k-points. The sums over the Fermi surface are at 300 K, without spin–orbit coupling. The plasma frequency is Drude's, unscreened. All electrons are taken to have one mean free path λ, which isn't calculated. Correlations that make electrons heavier are left out.", "These are the figures of the magnetic order that is given, and can change much with that order."], "caution": "The crystal's structure or ground state is in some doubt; see the notes after the results.", "values": {"plasma_frequency_eV": 3.09, "rms_fermi_velocity_1e5_m_per_s": 3.46, "resistivity_times_mean_free_path_1e-16_ohm_m2": 19.1, "lowest_plasma_frequency_eV": 2.66, "highest_plasma_frequency_eV": 3.58, "resistivity_times_mean_free_path_along_best_axis_1e-16_ohm_m2": 14.9, "resistivity_times_mean_free_path_along_worst_axis_1e-16_ohm_m2": 24.5, "spin_polarisation_of_current_percent": 4}, "structure": {"cell": {"a": 12.78, "b": 3.91, "c": 8.962, "beta": 112.44}, "sites": [["La", "2a", 0, 0, 0], ["La", "4i", 0.3394, 0, 0.2103], ["La", "4i", 0.3602, 0, 0.6385], ["Ga", "2c", 0, 0, 0.5]], "relaxed_in": "r²SCAN", "starting_structure": "a calculated one from the Alexandria database"}, "ground_state": {"method": "r²SCAN", "program": "dft", "energy_above_hull_meV_per_atom": 58, "magnetic_order": "ferromagnetic", "kind_of_order_is_decided_in_this_method": false}, "notes_on_the_results": {"notes": ["The plasma frequency is 3.58 eV along b, 2.95 at 10° from a and 2.66 at 10° from the normal to the ab plane, with a root mean square of 3.09.", "The resistivity times λ is 14.9 × 10⁻¹⁶ Ω m² along b, 20.3 at 6° from the normal to the bc plane and 24.5 at 6° from c, with a harmonic mean of 19.1.", "The mean plasma frequency is 2.23 eV for the majority spin and 2.14 eV for the minority spin, which add in squares. In these sums the two spins have 0.51 and 0.54 states per eV and atom, with root-mean-square velocities of 3.59 and 3.33 × 10⁵ m/s. With one relaxation time, the current's spin polarisation is 4%, in favour of the majority spin.", "The remaining notes are on the crystal's structure and ground state.", "Another structure of this formula, one from Alexandria in space group Cm, lies 8 meV per atom below the crystal.", "The magnetic order is undecided, since the lowest states are too close to rank with confidence. DFT often gives a metal weak moments that the real one lacks, so this one's may not be real."]}, "run_times": {"this_property": ["r²SCAN single point with band energies, 8 runs (6 atoms, 540 k-points, spin-polarised): from 57 s (bands at 320 k-points) to 89 s (bands at 1,091 k-points) on 16 vCPUs (AMD EPYC), summing to 9.2 min.", "BoltzTraP2, band interpolation and Boltzmann transport, 4 runs (6 atoms, 13 bands): from 5 s (121 irreducible k-points) to 30 s (2,181 irreducible k-points) on 4 vCPUs (AMD EPYC), summing to 47 s.", "Together these used 2.5 vCPU-hours."]}}